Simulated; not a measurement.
{"formula": "NaLaSe2", "space_group": "R-3m", "property": "electric field gradients and quadrupole couplings", "method": {"name": "r²SCAN+rVV10", "program": "dft", "known_error": "In our tests on 74 crystals, 83 quadrupole couplings of various elements lay typically 10% from the measured ones, and within 25% four times in five, though small ones can be far off."}, "notes": ["The gradients are for atoms at rest. Vzz is the tensor's principal value of largest size. A coupling is the size of eQVzz/h, for the isotope's tabulated quadrupole moment Q (Stone, IAEA, INDC(NDS)-0833, 2021).", "The remaining notes are on the crystal's structure and ground state.", "The gap in r²SCAN+rVV10 is typically 20 to 30% too narrow, by our tests."], "structure": {"cell": {"a": 4.351, "c": 20.517}, "sites": [["Na", "3a", 0, 0, 0], ["La", "3b", 0, 0, 0.5], ["Se", "6c", 0, 0, 0.2474]], "relaxed_in": "r²SCAN+rVV10", "starting_structure": "a calculated one from the Materials Project"}, "values": {"sites": {"Na": {"Vzz_1e21_V_per_m2": 0.038, "asymmetry": 0.0, "Vzz_axis": "along c", "isotope": "23Na", "quadrupole_coupling_size_MHz": 0.096, "highest_NQR_line_MHz": 0.048}, "La": {"Vzz_1e21_V_per_m2": 3.33, "asymmetry": 0.0, "isotope": "139La", "quadrupole_coupling_size_MHz": 16.6, "highest_NQR_line_MHz": 3.55}, "Se": {"Vzz_1e21_V_per_m2": -0.057, "asymmetry": 0.0}}}, "ground_state": {"method": "r²SCAN+rVV10", "program": "dft", "energy_above_hull_meV_per_atom": 0, "magnetic_order": "none"}, "run_times": {"this_property": ["r²SCAN+rVV10 single point with electric field gradients (4 atoms, 392 k-points): 10 s on 4 vCPUs (AMD EPYC)."]}}